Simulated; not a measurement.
{"formula": "TbH2Br", "space_group": "R-3m", "property": "lattice thermal conductivity", "of": {"temperature_K": 600}, "method": {"name": "the phonons' Boltzmann equation with three-phonon, four-phonon and isotope scattering, and wave-like tunnelling between branches, on forces from r²SCAN+rVV10", "program": "Our DFT code, phono3py 4.13 and FourPhonon 1.3, with our own scripts for the force constants", "known_error": "In our test of r²SCAN+rVV10 near 300 K on 14 crystals of layers or chains, and none of molecules, it was typically a factor of 1.4 from the measured value, and mostly too high. None of those was a metal or a magnet, or held hydrogen."}, "notes": ["The crystal is taken as perfectly ordered, and any mixing of its elements on one kind of site, as in a solid solution, would usually lower the conductivity, and greatly if their masses differ widely.", "The conductivity is a mean over directions, for the perfect lattice as it is at 0 K, whether or not that survives to this temperature.", "The force constants were fitted to the forces in 108 randomly displaced supercells, with Born charges found by perturbation theory in our DFT code with r²SCAN.", "The strongest bonds set the cubic forces' share, which says little of a loosely held atom.", "The carriers' medians are weighted by the heat that each mode carries, and that of the free path needn't be the product of the other two. These medians follow whichever modes still carry the heat, so more scattering can raise them.", "Branches are counted from the lowest at each wavevector.", "The phonons' mesh has 1,521 wavevectors, and a listed mode's share of the heat is that of all its equivalent wavevectors together. The modes nearest Γ also stand for the longer waves that the mesh misses, so their shares, and those of the lowest frequencies, depend on the mesh.", "Tunnelling between branches is in the conductivity, and is left out of the shares of the heat and of the medians.", "The 4f levels of Tb, which scatter phonons and hold heat in a real crystal, are left out.", "Hydrogen's zero-point motion is large, and its effect on the force constants is left out. In our test, r²SCAN gave LiH 1.5 times its measured conductivity, and NaH 3 times a pressed pellet's.", "Wavevectors q are in the reciprocal axes of the conventional cell.", "Our tests of these vibrations against measurement had no crystal with a partly filled 4f shell in the core.", "The remaining notes are on the crystal's structure and ground state.", "Tb is calculated as trivalent, with its 4f electrons held in the core, so their moment and levels are left out. Its PAW file is pslibrary's, regenerated with an added f projector that was set by agreement with VASP.", "The gap in r²SCAN+rVV10 is typically 20 to 30% too narrow, by our tests."], "caution": "Some of these results are doubtful; see the notes after them.", "values": {"conductivity_W_per_m_K": 3.8, "conductivity_by_axis_W_per_m_K": null, "isotopically_pure_conductivity_W_per_m_K": 3.8, "conductivity_in_100_nm_grains_W_per_m_K": 3.1, "frequency_below_which_heat_is_carried_in_100_nm_grains_cm-1": {"50%": 73, "90%": 181}, "percent_of_heat_by_the_lowest_three_branches_in_100_nm_grains": 50, "lattice_thermal_diffusivity_mm2_per_s": 1.8, "isochoric_heat_capacity_MJ_per_m3_K": 2.14, "heat_carriers": {"median_free_path_nm": 13, "median_speed_km_per_s": 2.3, "median_lifetime_ps": 5.3, "percent_of_heat_capacity_that_carries_half_the_heat": 3.0}, "frequency_below_which_heat_is_carried_cm-1": {"50%": 70, "90%": 156}, "percent_of_heat_by_frequency_cm-1": {"0 to 50": 36, "50 to 100": 40, "100 to 150": 14, "150 to 200": 3, "200 to 250": 0, "250 to 300": 0, "300 to 350": 0, "350 to 400": 0, "400 to 450": 1, "450 to 500": 2, "over 500": 5}, "percent_of_heat_by_branch": {"1": 20, "2": 15, "3": 20, "4": 12, "5": 11, "6": 6, "7 to 24": 15}, "modes_that_carry_the_most_heat": [{"branch": 3, "at": "q = (0, 0, 1/3)", "equivalent_wavevectors": 2, "frequency_cm-1": 10, "speed_km_per_s": 2.6, "lifetime_ps": 360, "percent_of_heat": 2.5}, {"branch": 3, "at": "q = (1/13, 0, 0)", "equivalent_wavevectors": 6, "frequency_cm-1": 36, "speed_km_per_s": 4.5, "lifetime_ps": 14, "percent_of_heat": 2.3}, {"branch": 3, "at": "q = (1/13, 0, 1/3)", "equivalent_wavevectors": 6, "frequency_cm-1": 36, "speed_km_per_s": 4.4, "lifetime_ps": 15, "percent_of_heat": 2.0}, {"branch": 3, "at": "q = (0, 1/13, 1/3)", "equivalent_wavevectors": 6, "frequency_cm-1": 37, "speed_km_per_s": 4.4, "lifetime_ps": 13, "percent_of_heat": 1.7}, {"branch": 3, "at": "q = (1/13, 0, 2/3)", "equivalent_wavevectors": 6, "frequency_cm-1": 37, "speed_km_per_s": 4.3, "lifetime_ps": 14, "percent_of_heat": 1.3}, {"branch": 1, "at": "q = (1/13, 0, 0)", "equivalent_wavevectors": 6, "frequency_cm-1": 12, "speed_km_per_s": 1.9, "lifetime_ps": 44, "percent_of_heat": 1.2}, {"branch": 2, "at": "q = (1/13, 0, 0)", "equivalent_wavevectors": 6, "frequency_cm-1": 22, "speed_km_per_s": 2.8, "lifetime_ps": 19, "percent_of_heat": 1.2}, {"branch": 3, "at": "q = (0, 1/13, 2/3)", "equivalent_wavevectors": 6, "frequency_cm-1": 38, "speed_km_per_s": 4.3, "lifetime_ps": 12, "percent_of_heat": 1.1}], "heat_capacity_weighted_anharmonic_linewidth_percent_of_frequency": 5.2, "cubic_forces_at_classical_thermal_displacements_percent_of_harmonic": 26, "four_phonon_percent_of_heat_carrying_phonons_scattering": 11, "tunnelling_percent_of_conductivity": 6}, "structure": {"cell": {"a": 3.755, "c": 30.834}, "sites": [["Tb", "6c", 0, 0, 0.1146], ["H", "6c", 0, 0, 0.1867], ["H", "6c", 0, 0, 0.4544], ["Br", "6c", 0, 0, 0.2816]], "relaxed_in": "r²SCAN+rVV10", "starting_structure": "a calculated one from the Materials Project"}, "ground_state": {"method": "r²SCAN+rVV10", "program": "our DFT code", "energy_above_hull_meV_per_atom": 0, "magnetic_order_without_4f_moments": "none"}, "notes_on_the_results": {"notes": ["The values by direction aren't settled, since the mesh of phonons is too coarse for them.", "The conductivity would be 14% higher without four-phonon scattering, and 1% lower in the relaxation-time approximation.", "Our own correction for the longest sound waves, which phono3py's mesh samples poorly, gives 5% of the conductivity.", "The grains' walls are taken to scatter every phonon. The conductivity in grains includes 0.23 W/(m K) of tunnelling, which was calculated again with the walls' scattering added to the modes' widths.", "Tunnelling isn't calculated again for the mean values without four-phonon scattering and with one isotope of each element, but is held at 0.24 W/(m K).", "By the fitted force constants, the lowest optical mode at Γ is 46 cm⁻¹, moving the atoms mostly perpendicular to c, with 59% of its kinetic energy on Tb and 41% on Br; and the lowest mode of the waves that double the cell, at q = (0, 0, 3/2), is 14 cm⁻¹, moving the atoms mostly perpendicular to c, with 68% of its kinetic energy on Tb and 31% on Br. Under 40 cm⁻¹ the fit can be off by tens of cm⁻¹, and can hide a weak instability. A mode can be low because its atoms are heavy, so these shares needn't show which atom is held most loosely.", "At 600 K its phonons are strongly damped. Heat then also shifts their frequencies, which is left out, and can change the value by a third or more.", "A separate calculation of its harmonic spectrum, by frozen waves, found no imaginary mode at its own wavevectors."]}, "run_times": {"this_property": ["Drawing of randomly displaced supercells: 1 s on 4 vCPUs (AMD EPYC).", "Our DFT code, r²SCAN+rVV10 single point, 46 runs (40 atoms): from 4 s (8 k-points) to 10 s (12 k-points) on 16 vCPUs, summing to 5.3 min.", "Our DFT code, r²SCAN+rVV10 single point, 66 runs: from 8 s (24 atoms, 2×2×2 k-mesh) to 19 s (40 atoms, 4 k-points) on 4 vCPUs (AMD EPYC), summing to 15 min.", "Our DFT code, r²SCAN DFPT permittivity and Born charges with their ground state (8 atoms, 144 k-points, 2,496-point k-mesh for the field's response in a reduced basis): 3.2 min on 16 vCPUs (AMD EPYC).", "phono3py and FourPhonon, phonon Boltzmann transport with three-phonon scattering and randomly sampled four-phonon processes, after a fit of force constants to given forces (8 atoms, 1,521 three-phonon q-points): 1.9 min on 16 vCPUs (Intel Xeon).", "Together these used 3.8 vCPU-hours."]}}